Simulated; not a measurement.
{"formula": "Ag3BiCd2O6", "space_group": "C2/m", "property": "point defect", "of": {"defect": "W on Bi's site"}, "method": {"name": "r²SCAN supercell at one k-point, searched from several starting structures in PBEsol, relaxed in VASP, given its energies by single points in our DFT code, corrected for its size, and set against HSE06's band edges", "program": "VASP 6.6.1 for the supercells' structures, with our DFT code for their energies, our DFT code for the band edges and the permittivity, and pydefect 0.10.1 for the correction", "known_error": "Twenty donors' levels were 0.15 eV from measured ones on average, but the seven deeper than 0.1 eV were 0.4 off and the worst 1.4; formation energies were 0.5 eV off for Schottky and Frenkel pairs, nearly all in halides, and a like calculation of neutral oxygen vacancies was 0.8 eV off; those tests had no host whose gap r²SCAN closes. All those tests but the oxygen vacancies' had VASP's energies for the supercells, and not our DFT code's. The cells weren't relaxed again in our DFT code, which would usually change the energies only slightly."}, "notes": ["Charges from +1 to −1 were calculated, in a supercell of 48 atoms whose images lie 9.5 Å apart. There, at one mean-value k-point, away from Γ, VASP relaxed eight defect structures with PBEsol, and then, with r²SCAN, the best at each charge that the defect held. A relaxation stops, often at its first step in the second functional, once it is predicted to gain under 4 meV more in the first or 8 meV in the second, and that gain is counted. One that runs out of steps may have up to 50 meV left. The size correction (after Kumagai and Oba) uses a static permittivity of 7.0 to 9.0 by axis, from our DFT code's perturbation theory with r²SCAN. That functional gives this crystal next to no gap, so the permittivity is a rough one, from a coarse k-mesh that avoids the points of high symmetry, and with the response to a field in HSE06.", "The values leave out spin–orbit coupling.", "The remaining notes are on the crystal's structure and ground state.", "r²SCAN puts Cu's and Ag's filled d levels too high, so such a compound's gap is typically 0.8 to 1.5 eV too narrow, and can close."], "caution": "Some of these results are doubtful; see the notes after them.", "structure": {"cell": {"a": 5.834, "b": 10.142, "c": 6.689, "beta": 107.87}, "sites": [["Ag", "2a", 0, 0, 0], ["Ag", "4g", 0, 0.3494, 0], ["Bi", "2d", 0, 0.5, 0.5], ["Cd", "4h", 0, 0.1669, 0.5], ["O", "4i", 0.1289, 0, 0.3252], ["O", "8j", 0.0926, 0.3454, 0.325]], "relaxed_in": "r²SCAN", "starting_structure": "a guess, made by putting other elements into another crystal's structure, and relaxing or resizing it with learned potentials"}, "values": {"host_band_gap_eV": 0.75, "stable_charges": [1, 0], "further_charges_may_be_stable": true, "transition_levels": [{"charges": "+1/0", "above_valence_band_eV": null, "below_conduction_band_eV": null}], "formation_energy_with_fermi_level_at_valence_band_top_eV": {"+1": -0.01, "0": null}, "formation_energy_with_fermi_level_in_mid_gap_eV": 0.37, "growth_for_these_energies": {"chemical_potentials_from_elements_at_0_K_eV": {"W": -8.42, "Bi": -2.37}, "in_equilibrium_with": ["elemental Ag", "solid CdO from the Materials Project", "solid Bi₂CdO₄ from the Materials Project", "solid Bi₂WO₆ from the Materials Project"]}}, "ground_state": {"method": "r²SCAN", "program": "our DFT code", "energy_above_hull_meV_per_atom": 0, "magnetic_order": "none"}, "notes_on_the_results": {"notes": ["Aligned by the mean electrostatic potential, HSE06's valence-band top lies 0.64 eV below r²SCAN's, and its conduction-band bottom 0.17 eV above r²SCAN's, whose bands overlap by 0.05 eV with the supercell's settings. Since its bands meet or nearly do, r²SCAN's edges needn't be the same states as HSE06's, so whatever rests on them is rough. Unless it is said below, a deep level stays put while those edges move, so its depth changes by that edge's shift.", "The formation energies and levels are from single points in our DFT code with r²SCAN, at the same k-point, on the structures that VASP relaxed: the perfect cell's and the defect's at a charge of +1. The elements' energies are our DFT code's too, as the chemical potentials are. The structures, the spins, the orbitals that decide which states count and the band masses are VASP's. So are r²SCAN's own gap and band edges above.", "The level (+1/0) isn't settled: at a charge of 0, not every starting structure settled in the search for a distortion that traps its electron. It isn't known whether the defect can turn negative.", "At a charge of +1, it has 6 O at 1.94 Å, where Bi had 6 O at 2.12 Å.", "By these energies the crystal can't form from O₂ at 1000 K and 1 bar (−1.10 eV for O), so the growth that needs the least of that gas is taken, whether or not it is the best.", "Where W has a partly filled d or f shell, its levels are less sure, since r²SCAN misplaces such a shell. At a charge of −1 the extra electrons spread widely from each of the search's usual starting structures that settled in PBEsol, whose conduction band lies too low. So four distorted starting structures were relaxed again at a k-point where that band lies 0.59 eV higher. None gave a settled structure with those electrons localised in the gap. A DX centre isn't ruled out.", "These further numbers aren't settled. With a calculated band mass of 1.3 free-electron masses, a hydrogen-like model would bind the electron at a charge of 0 by roughly 0.27 eV, though it doesn't hold for so tight an orbit.", "These numbers aren't settled, and are only for information. With the Fermi level at the valence-band top, the formation energy came out at 0.50 eV or less at a charge of 0. A bound isn't a run's energy, but that of the next charge with a weakly bound carrier added.", "With so narrow a gap in r²SCAN the bands are far from parabolic, so the band mass is rough, and so is a shallow level's depth. Only the nearest neighbours are listed, so longer bonds may be left out."]}, "run_times": {"this_property": ["Our DFT code, r²SCAN single point, 3 runs: from 8 s (12 atoms, 48 k-points) to 63 s (48 atoms, 1 k-point) on 4 vCPUs, summing to 1.9 min.", "Our DFT code, HSE06 single point with band energies, 2 runs (12 atoms, 100 k-points, bands at 5 k-points): 2.2 to 2.4 min each on 16 vCPUs (AMD EPYC).", "Our DFT code, HSE06 single point (12 atoms, 100 k-points): 90 s on 16 vCPUs (AMD EPYC).", "Our DFT code, r²SCAN single point with band energies (12 atoms, 100 k-points, bands at 4 k-points): 13 s on 4 vCPUs (AMD EPYC).", "Our DFT code, r²SCAN DFPT permittivity and Born charges with their ground state (12 atoms, 45 k-points): 2.7 min on 16 vCPUs (AMD EPYC).", "Our DFT code, HSE06 DFPT permittivity and Born charges with their ground state (12 atoms, 45 k-points): 27 min on 16 vCPUs (AMD EPYC).", "Our DFT code, r²SCAN DFPT Γ-point phonons with their ground state (12 atoms, 45 k-points): 15 min on 16 vCPUs (AMD EPYC).", "pydefect, finite-size charge corrections, 7 runs: 2 to 3 s each on 4 vCPUs (AMD EPYC), summing to 16 s.", "Its runs, timed or not, include those on the perfect crystal, and any on an element, but not those behind its hull of competing phases."]}}